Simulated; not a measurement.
{"material": "amorphous SiO₂/largely crystalline HfO₂ with an oxide layer of 75% Po and 25% Ra", "family": "dipole layers between amorphous silica and largely crystalline hafnia", "design": {"dopant": "Ra", "codopant": "Po", "share": 75}, "added_cations_1e14_per_cm2": {"Po": 5.44, "Ra": 1.81}, "method": "Learned potentials made this structure. NEP89 quenched the two films, and PET-MAD relaxed them, and then, with every mass set to 25 u, melted the middle of the stack at 5000 K, held it at 3200 K for 4.5 ps, cooled it to 1400 K in 9 ps and then to 100 K, and relaxed it. r²SCAN at 500 eV (PAW, Γ point, dipole correction) then relaxed it for up to 12 steps, towards 0.12 eV/Å. Atoms tagged 0 stayed where the potentials put them, and those tagged 2 moved as one body. The undoped stacks' and crystalline oxides' values were calculated beforehand in the DFT code, with the same PAW files. A threshold shift is the vacuum step of a blank, which is the same stack with a layer of HfO₂, less this stack's.", "check_against_measurements": "This method missed its check: for six elements, differences between mean shifts were 0.32 V off, where 0.25 was allowed and predicting no change gives 0.44. That supports a large change's direction, and not its size. The other quantities are unchecked. No measured shift was compared for Po. No measured shift was compared for Ra.", "limits": "There is no silicon channel, gate metal or fixed charge, and the layer was put at the interface by hand. The potentials have no explicit long-range electrostatics. PET-MAD's energies favour large dipoles more than r²SCAN's do, so it probably exaggerates differences between layers. The slab's free faces can set its gap. The melt's height is fixed by an assumed volume for each oxide, which the added thickness mostly repeats.", "note": "This is one small glass. Its step scatters from glass to glass by 0.6 to 1.2 V, depending on the layer, so only the mean of many is a prediction. A state's shares are as the DFT code divides it among the atoms, and another division would give other shares.", "zero_of_the_shifts": "The blank only adds HfO₂ to HfO₂, which should shift nothing, yet its vacuum step lies 0.26 ± 0.05 V from that of the stack with no layer, for an unknown cause. So the zero of these shifts is unsure by about that much, and those from the blank were mostly more negative than the measured ones.", "threshold_shift_of_all_cells_V": {"mean": -1.266, "standard_error": 0.074, "cells": 126, "mean_from_the_stack_with_no_layer": -0.997}, "r2SCAN": {"vacuum_step_hafnia_less_silica_eV": -0.561, "slab_gap_eV": 2.088, "highest_filled_state_shares": {"Si": 0.01, "O": 0.95, "Hf": 0.04, "Ra": 0.0, "Po": 0.0}, "lowest_empty_state_shares": {"Si": 0.01, "O": 0.45, "Hf": 0.01, "Ra": 0.01, "Po": 0.53}, "threshold_shift_V": -0.858, "largest_force_left_eV_per_angstrom": 0.098, "dopants": {"Po": {"effective_coordination_number": 4.24, "oxygen_bond_angstrom": 2.145, "share_of_its_oxygens_on_Si": 0.45, "share_of_its_oxygens_on_Hf": 0.5}, "Ra": {"effective_coordination_number": 8.05, "oxygen_bond_angstrom": 2.87, "share_of_its_oxygens_on_Si": 0.28, "share_of_its_oxygens_on_Hf": 0.72}}, "Si_O_Si_bridges": 40, "oxygens_on_one_Si": 16, "O_O_bonds": 0}, "structure_from_the_learned_potentials": {"cell_angstrom": [10.5, 10.5, 30.0], "elements": "Si O O Si Si Si Si O O Si Si O Si O O O O O O Si O O Si O O O O Si O Si O Si O O O O O O Si O O O Si O Si O Si Si O Si O Si Si O O Si O O O O O O O Si O Si O O O O O O O O O Hf Hf Hf O O O Hf O Hf O Hf O Hf Hf Hf O O O Hf O O Hf Hf O O Hf Hf O O O Hf O O Hf O O Hf O O O O O Hf Hf O O Hf O O Hf O O Hf Hf O O O O O O O O O O O Hf O O O O O O O O Ra O O Po O Po Po O O Po Po O O Po O Ra O", "tags": "0001100000110101011101100110010111110111010011111000110111100100101010101212122222122221221121121121212111221112112121221122122221112112112111221111111111111111111111", "positions_angstrom": [[0.76, 0.581, 6.056], [4.452, 4.374, 8.221], [8.65, 3.185, 6.944], [4.315, 1.235, 13.418], [10.237, 5.475, 12.009], [4.683, 7.5, 6.755], [5.706, 1.906, 6.148], [0.191, 9.733, 6.762], [2.17, 0.05, 5.403], [8.631, 1.666, 6.355], [6.499, 5.924, 10.396], [2.478, 5.808, 9.437], [9.533, 9.768, 7.905], [4.779, 2.768, 13.808], [4.379, 6.017, 6.142], [0.749, 4.825, 10.925], [1.183, 1.844, 6.981], [1.488, 1.083, 10.376], [8.866, 4.703, 11.683], [8.51, 1.083, 11.81], [5.341, 3.475, 5.883], [3.005, 1.314, 12.45], [8.521, 3.875, 10.323], [3.704, 10.429, 7.658], [3.813, 7.754, 8.111], [4.938, 6.153, 10.115], [1.315, 9.05, 11.282], [9.352, 4.511, 7.548], [2.787, 3.875, 6.245], [1.325, 6.613, 16.326], [4.206, 8.718, 5.764], [0.601, 2.096, 15.791], [10.218, 9.921, 9.36], [7.067, 3.15, 15.387], [10.371, 6.871, 15.7], [5.726, 8.502, 11.807], [7.197, 1.58, 5.605], [5.512, 10.14, 9.701], [1.98, 4.374, 10.014], [7.007, 4.414, 10.011], [8.646, 0.603, 7.598], [2.801, 3.46, 11.097], [1.56, 3.396, 7.192], [2.054, 3.38, 8.737], [3.943, 6.077, 8.872], [6.36, 5.396, 17.122], [1.078, 7.917, 12.437], [2.825, 1.807, 10.917], [7.552, 10.413, 11.248], [7.62, 7.162, 7.904], [9.89, 1.242, 5.362], [4.726, 0.668, 8.688], [5.987, 10.007, 11.281], [1.516, 5.419, 17.402], [8.622, 8.436, 7.9], [0.501, 10.336, 10.714], [7.304, 6.95, 9.466], [3.96, 1.559, 9.809], [7.674, 1.769, 20.438], [9.582, 4.357, 9.144], [0.354, 4.46, 6.913], [0.894, 8.665, 13.836], [4.675, 0.869, 5.428], [4.265, 4.461, 6.597], [9.977, 0.407, 11.839], [3.661, 10.243, 6.033], [6.74, 6.094, 11.986], [8.454, 5.859, 7.319], [0.22, 4.956, 13.47], [5.608, 1.663, 7.765], [8.508, 2.316, 10.7], [6.298, 7.531, 7.016], [10.33, 3.318, 19.023], [6.59, 1.571, 24.636], [9.808, 8.631, 20.804], [5.152, 1.57, 23.11], [10.172, 8.952, 15.403], [10.407, 5.066, 23.106], [6.264, 10.319, 22.823], [9.035, 5.064, 24.574], [3.738, 6.826, 22.63], [10.402, 1.57, 23.107], [2.452, 1.468, 20.67], [5.149, 8.572, 23.115], [3.736, 10.323, 22.627], [7.737, 10.319, 24.208], [8.996, 3.31, 22.622], [3.73, 6.904, 20.513], [7.74, 6.818, 24.208], [7.74, 3.315, 24.206], [4.608, 10.312, 18.391], [10.13, 0.112, 19.065], [3.779, 8.575, 24.588], [1.032, 4.936, 19.292], [10.162, 1.651, 21.018], [8.99, 6.82, 22.623], [3.526, 10.191, 20.337], [8.85, 0.025, 20.547], [1.338, 8.57, 24.635], [1.406, 1.74, 17.134], [2.487, 6.82, 24.212], [8.87, 3.382, 20.439], [6.273, 3.318, 22.814], [2.502, 5.211, 20.581], [2.082, 10.269, 18.778], [3.713, 3.298, 20.48], [1.024, 3.318, 22.815], [6.596, 5.066, 24.635], [1.084, 1.605, 19.174], [9.775, 8.872, 17.343], [7.696, 4.981, 20.78], [2.489, 3.318, 24.209], [4.987, 5.063, 21.03], [4.733, 8.476, 15.981], [1.016, 6.82, 22.822], [4.788, 8.638, 21.011], [1.014, 10.321, 22.821], [8.984, 6.68, 20.504], [2.485, 10.321, 24.212], [9.031, 8.57, 24.578], [7.271, 0.74, 16.878], [8.368, 1.117, 15.274], [3.78, 1.57, 24.584], [3.745, 3.316, 22.626], [6.237, 5.238, 19.276], [6.265, 6.821, 22.824], [1.343, 5.067, 24.635], [10.401, 8.571, 23.108], [5.156, 5.067, 23.111], [2.306, 8.295, 20.181], [7.324, 5.719, 14.488], [10.49, 6.747, 19.115], [8.986, 10.321, 22.621], [7.521, 6.937, 19.266], [5.046, 3.51, 18.985], [6.591, 8.569, 24.638], [2.378, 3.318, 18.956], [10.476, 0.613, 15.255], [1.338, 1.573, 24.636], [4.923, 1.398, 20.758], [0.613, 8.77, 18.842], [7.21, 10.006, 19.474], [3.784, 5.069, 24.58], [9.03, 1.565, 24.58], [8.071, 1.632, 13.28], [2.248, 6.757, 12.496], [9.561, 2.697, 16.0], [10.204, 7.083, 11.972], [1.6, 3.045, 14.929], [3.729, 3.823, 16.676], [4.059, 0.512, 14.828], [2.46, 6.08, 15.225], [6.298, 1.26, 18.843], [10.222, 5.017, 20.987], [5.955, 7.212, 13.531], [2.262, 4.888, 13.568], [5.383, 0.536, 12.402], [7.788, 3.791, 18.507], [3.429, 9.808, 16.544], [8.132, 4.564, 16.572], [4.725, 6.547, 18.877], [4.866, 5.41, 13.672], [6.513, 3.98, 13.491], [1.782, 8.083, 16.991], [7.047, 8.434, 17.287], [8.374, 9.563, 14.93]]}, "structure_after_r2SCAN": {"cell_angstrom": [10.5, 10.5, 30.0], "elements": "Si O O Si Si Si Si O O Si Si O Si O O O O O O Si O O Si O O O O Si O Si O Si O O O O O O Si O O O Si O Si O Si Si O Si O Si Si O O Si O O O O O O O Si O Si O O O O O O O O O Hf Hf Hf O O O Hf O Hf O Hf O Hf Hf Hf O O O Hf O O Hf Hf O O Hf Hf O O O Hf O O Hf O O Hf O O O O O Hf Hf O O Hf O O Hf O O Hf Hf O O O O O O O O O O O Hf O O O O O O O O Ra O O Po O Po Po O O Po Po O O Po O Ra O", "tags": "0001100000110101011101100110010111110111010011111000110111100100101010101212122222122221221121121121212111221112112121221122122221112112112111221111111111111111111111", "positions_angstrom": [[0.76, 0.581, 6.056], [4.452, 4.374, 8.221], [8.65, 3.185, 6.944], [4.577, 1.394, 13.328], [10.389, 5.497, 12.029], [4.683, 7.5, 6.755], [5.706, 1.906, 6.148], [0.191, 9.733, 6.762], [2.17, 0.05, 5.403], [8.631, 1.666, 6.355], [6.508, 5.91, 10.396], [2.473, 5.825, 9.372], [9.533, 9.768, 7.905], [5.113, 2.904, 13.664], [4.379, 6.017, 6.142], [0.78, 4.789, 10.881], [1.183, 1.844, 6.981], [1.575, 1.132, 10.412], [8.979, 4.744, 11.724], [8.649, 1.073, 11.742], [5.341, 3.475, 5.883], [3.196, 1.438, 12.453], [8.598, 3.901, 10.364], [3.704, 10.429, 7.658], [3.813, 7.754, 8.111], [4.95, 6.132, 10.096], [1.463, 9.039, 11.076], [9.352, 4.511, 7.548], [2.787, 3.875, 6.245], [1.874, 6.784, 16.152], [4.206, 8.718, 5.764], [1.109, 2.222, 15.624], [10.267, 9.98, 9.323], [7.564, 3.374, 15.26], [10.88, 7.02, 15.621], [5.91, 8.584, 11.888], [7.197, 1.58, 5.605], [5.543, 10.136, 9.673], [2.02, 4.394, 9.982], [7.056, 4.39, 10.093], [8.646, 0.603, 7.598], [2.899, 3.524, 11.049], [1.56, 3.396, 7.192], [2.054, 3.38, 8.737], [3.952, 6.087, 8.858], [6.978, 5.602, 16.926], [1.328, 7.92, 12.262], [2.918, 1.865, 10.923], [7.681, 10.447, 11.122], [7.62, 7.162, 7.904], [9.89, 1.242, 5.362], [4.726, 0.668, 8.688], [6.115, 10.037, 11.23], [2.167, 5.601, 17.212], [8.622, 8.436, 7.9], [0.612, 10.346, 10.651], [7.312, 6.923, 9.455], [4.012, 1.596, 9.791], [8.344, 1.997, 20.265], [9.582, 4.357, 9.144], [0.354, 4.46, 6.913], [1.306, 8.712, 13.643], [4.675, 0.869, 5.428], [4.265, 4.461, 6.597], [10.097, 0.355, 11.811], [3.661, 10.243, 6.033], [6.738, 6.116, 11.963], [8.454, 5.859, 7.319], [0.493, 4.996, 13.447], [5.608, 1.663, 7.765], [8.672, 2.337, 10.681], [6.298, 7.531, 7.016], [10.983, 3.53, 18.818], [7.278, 1.775, 24.448], [10.485, 8.839, 20.592], [5.84, 1.774, 22.923], [10.652, 9.113, 15.246], [11.096, 5.269, 22.918], [6.952, 10.522, 22.636], [9.723, 5.268, 24.387], [4.427, 7.029, 22.443], [11.09, 1.773, 22.92], [3.14, 1.656, 20.464], [5.838, 8.775, 22.928], [4.425, 10.527, 22.44], [8.426, 10.522, 24.02], [9.685, 3.513, 22.435], [4.414, 7.106, 20.336], [8.428, 7.021, 24.021], [8.429, 3.518, 24.018], [5.255, 10.464, 18.223], [10.764, 0.33, 18.879], [4.467, 8.779, 24.4], [1.708, 5.124, 19.101], [10.854, 1.865, 20.821], [9.678, 7.023, 22.436], [4.178, 10.358, 20.155], [9.507, 0.24, 20.373], [2.026, 8.774, 24.448], [1.963, 1.902, 16.939], [3.176, 7.023, 24.025], [9.552, 3.587, 20.266], [6.961, 3.522, 22.627], [3.192, 5.408, 20.372], [2.718, 10.458, 18.581], [4.375, 3.5, 20.284], [1.712, 3.521, 22.628], [7.284, 5.269, 24.448], [1.734, 1.803, 18.995], [10.392, 9.077, 17.19], [8.376, 5.174, 20.602], [3.177, 3.521, 24.022], [5.673, 5.271, 20.831], [5.238, 8.572, 15.615], [1.705, 7.023, 22.634], [5.464, 8.84, 20.823], [1.703, 10.524, 22.634], [9.675, 6.872, 20.315], [3.173, 10.524, 24.024], [9.719, 8.773, 24.391], [7.746, 0.972, 16.696], [8.843, 1.255, 15.138], [4.468, 1.774, 24.397], [4.434, 3.52, 22.439], [6.911, 5.439, 19.1], [6.953, 7.024, 22.637], [2.032, 5.271, 24.448], [11.09, 8.774, 22.92], [5.845, 5.271, 22.924], [2.992, 8.494, 19.98], [7.851, 5.93, 14.259], [11.189, 6.946, 18.942], [9.675, 10.524, 22.434], [8.26, 7.065, 19.021], [5.732, 3.673, 18.807], [7.279, 8.772, 24.451], [3.035, 3.498, 18.773], [11.001, 0.742, 15.079], [2.026, 1.777, 24.449], [5.61, 1.588, 20.578], [1.229, 8.977, 18.678], [7.868, 10.216, 19.348], [4.472, 5.272, 24.393], [9.719, 1.768, 24.393], [8.259, 1.67, 13.2], [2.453, 6.737, 12.224], [10.073, 2.83, 15.821], [10.389, 7.105, 11.95], [2.063, 3.194, 14.725], [4.379, 4.046, 16.47], [4.364, 0.691, 14.763], [2.88, 6.257, 14.948], [6.919, 1.469, 18.754], [10.914, 5.218, 20.794], [6.306, 7.302, 13.64], [2.542, 4.962, 13.442], [5.562, 0.656, 12.278], [8.432, 3.953, 18.289], [4.01, 9.896, 16.411], [8.715, 4.751, 16.403], [5.431, 6.787, 18.698], [5.28, 5.481, 13.977], [6.872, 4.137, 13.436], [2.4, 8.248, 16.787], [7.493, 8.648, 17.196], [8.85, 9.696, 14.801]]}, "run_times": ["melt and quench of 2 cells with the learned potential PET-MAD, 64 runs (166 atoms): 2,063 to 6,003 s each on 4 vCPUs (AMD EPYC, Intel Xeon).", "r²SCAN relaxation, 128 runs (166 atoms): 557 to 3,109 s each on 16 vCPUs (AMD EPYC, Intel Xeon).", "HSE06 single point, 4 runs (166 atoms): 847 to 1,569 s each on 16 vCPUs (AMD EPYC, Intel Xeon)."]}